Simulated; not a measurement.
{"formula": "YSnF7", "space_group": "P2_1", "property": "spontaneous polarisation and its reversal", "method": {"name": "r²SCAN, by the Berry phase along a path from a relaxed non-polar structure, at 0 K", "program": "The DFT code, with our own scripts for that structure, the path, the branch and the barrier", "known_error": "In our tests on 22 ferroelectric phases, the polarisation at 0 K was typically 28% from the one measured at finite temperature and usually too high, by half or more in all five with barriers under 5 meV per atom. At worst it was 6.6 times the measured one in SrBi₂Ta₂O₉ and 3.5 times in Sn₂P₂S₆, or 1.9 and 2.3 times other published values, which we took up only after seeing those misses. No measurement tests the barrier or the field."}, "notes": ["The polarisation is the change from the reference, a non-polar structure halfway to the reversed crystal, on the one branch that the Berry phase follows over 6 points of a path from there to the crystal, which are interpolated and not relaxed. It is the charge that this route carries, and one that moves other atoms, or turns whole molecules, can give another size or the opposite sign.", "The reference was relaxed with its symmetry held, and is given with its own axes, origin and order of sites.", "The reference is the top of the path. Another route could be easier.", "Of five far references that were found, DFT was given only the one that a learned potential, PET-OMat, chose after relaxing each itself. No value here is the potential's.", "References were sought only in the crystal's primitive cell. An antipolar order that needs a larger cell wasn't tried, and could lie far lower, even below the crystal.", "Where a cation has a lone pair, as Pb, Bi and Sn can, r²SCAN can greatly overstate the polar distortion, as it did in PbTiO₃ and Sn₂P₂S₆.", "The values leave out spin–orbit coupling.", "The remaining notes are on the crystal's structure and ground state.", "A real form can lie above another if it is made at high pressure or temperature. DFT can also misrank two forms, as r²SCAN puts rutile above anatase, and hcp Co above bcc.", "The gap of a halide in r²SCAN is typically 25 to 35% too narrow, by our tests."], "caution": "Some of these results are doubtful; see the notes after them.", "values": {"spontaneous_polarisation_μC_per_cm2": 0.4, "switching_barrier_upper_bound_meV_per_atom": 0.4, "polar_well_depth_upper_bound_meV_per_atom": 0.4, "ideal_switching_field_upper_bound_MV_per_cm": null, "its_components_along_the_axes_μC_per_cm2": {"b": 0.4}, "quanta_between_branches_μC_per_cm2": {"b": 33.9}, "shifts_along_the_polarisation_Å": {"Y": -0.02, "Sn": 0.03, "F1": -0.3, "F2": 0.19, "F3": 0.19, "F4": -0.01, "F5": 0.03, "F6": -0.04, "F7": -0.07}, "reference_band_gap_eV": 6.0, "reference_energy_above_the_crystal_meV_per_atom": 0.4, "reference_structure": {"space_group": "P2_1/m", "cell": {"a": 5.939, "b": 5.753, "c": 8.153, "beta": 103.28}, "sites": [["Y", "2e", 0.1545, 0.25, 0.1911], ["Sn", "2e", 0.3152, 0.25, 0.7265], ["F", "2a", 0, 0, 0], ["F", "2e", 0.2773, 0.25, 0.4809], ["F", "2e", 0.3699, 0.25, 0.9729], ["F", "4f", 0.0824, 0.5003, 0.7011], ["F", "4f", 0.4387, 0.5141, 0.2587]]}}, "structure": {"cell": {"a": 5.962, "b": 5.676, "c": 8.132, "beta": 102.7}, "sites": [["Y", "2a", 0.1565, 0, 0.1882], ["Sn", "2a", 0.3121, 0.0086, 0.7257], ["F", "2a", 0.0395, 0.7011, 0.0199], ["F", "2a", 0.0534, 0.7873, 0.7064], ["F", "2a", 0.1092, 0.2877, 0.7086], ["F", "2a", 0.2657, 0.0018, 0.4796], ["F", "2a", 0.3693, 0.0091, 0.9731], ["F", "2a", 0.4331, 0.7316, 0.2678], ["F", "2a", 0.4561, 0.2548, 0.2595]], "relaxed_in": "r²SCAN", "starting_structure": "a calculated one from the Alexandria database"}, "ground_state": {"method": "r²SCAN", "program": "dft", "energy_above_hull_meV_per_atom": 8, "magnetic_order": "none"}, "notes_on_the_results": {"notes": ["So low a barrier is near the least that the calculation resolves, and heat or zero-point motion may leave the real crystal non-polar.", "The shifts of the crystal's sites run from the reference to the crystal, and are measured from the mean of the F atoms. The largest shift in any direction is 0.39 Å, of F.", "No switching field is given, since the polarisation is under 1 μC/cm².", "The path has a gap at every point that was calculated.", "The search went on to far references, which take a large shear, or a shift of over 1.2 Å for some atom or 0.56 Å as a root mean square. Their paths' values are printed only for comparison, since a real crystal may well not switch by so long a route.", "A far one, in space group Cmcm, lies 17.5 meV per atom above the crystal. Its unrelaxed path's barrier is 17.5 meV per atom, and it carries 0.4 μC/cm².", "The remaining notes are on the crystal's structure and ground state.", "The crystal lies 8 meV per atom above another structure of this formula, one from the Materials Project in space group P2_1/c."]}, "run_times": {"this_property": ["r²SCAN relaxation, 2 runs (18 atoms): 7 s (144 k-points, 2 steps) and 8 s (36 k-points, 7 steps) on 16 vCPUs.", "r²SCAN relaxation, 2 runs (18 atoms, 36 k-points): 13 s (7 steps) and 16 s (6 steps) on 4 vCPUs (AMD EPYC).", "r²SCAN single point (18 atoms, 160 k-points): 14 s on 16 vCPUs (Intel Xeon).", "r²SCAN single point with band energies, 2 runs (18 atoms, 36 k-points): 6 s (bands at 63 k-points) and 34 s (bands at 99 k-points) on 16 vCPUs.", "r²SCAN single point with band energies, 2 runs (18 atoms, 36 k-points): 7 s (bands at 5 k-points) and 7 s (bands at 8 k-points) on 4 vCPUs (AMD EPYC).", "r²SCAN single point with Berry-phase polarisation, 7 runs (18 atoms): from 9 s (75 k-points) to 12 s (5×5×5 k-mesh) on 4 vCPUs (AMD EPYC), summing to 81 s.", "r²SCAN single point with Berry-phase polarisation, 9 runs (18 atoms, 5×5×5 k-mesh): 6 to 37 s each on 16 vCPUs, summing to 2.2 min.", "The learned potential PET-OMat, screening of polarisation-switching paths (18 atoms, 5 paths): 24 s on 4 vCPUs (AMD EPYC).", "Together these used 63 vCPU-minutes."]}}